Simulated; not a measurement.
{"formula": "Hf2Pd4ZnAl", "space_group": "P-3m1", "property": "relaxed structure and formation energy", "method": {"name": "r²SCAN", "program": "dft", "known_error": "On alloys and other crystals with few anions or none in our tests, it missed measured formation enthalpies by 0.05 eV per atom and volumes by 1.5% on average. Its competing phases and elements may have used any of our builds. Put on one zero, their energies agreed within 0.13 meV per atom in nine of ten, but about one magnetic run in fifty ended in another state."}, "notes": ["A learned potential took the relaxation's first steps, and DFT finished it. No distortion of lower symmetry was looked for, except any that an order of spins or orbitals brings, so the crystal may be unstable against one.", "The values with spin–orbit coupling rest on a further run, with no atom moved. All the others leave it out.", "The hull is built from a list of measured and predicted phases of these elements, in the same method. Most of those were relaxed by a learned potential and then loosely by DFT, which in a few left the potential's cell as it was.", "In our tests the cohesive energies of 22 transition metals missed by 0.4 eV per atom on average, and a compound carries its elements' errors in proportion.", "The states at the Fermi level are averaged over about 0.1 eV.", "A label such as Pd1 counts that element's sites, in the structure's order.", "Our list of phases has no other structure of this formula, so none was compared."], "structure": {"cell": {"a": 4.261, "c": 8.531}, "sites": [["Hf", "2d", "1/3", "2/3", 0.2481], ["Pd", "2d", "1/3", "2/3", 0.5863], ["Pd", "2d", "1/3", "2/3", 0.9116], ["Zn", "1a", 0, 0, 0], ["Al", "1b", 0, 0, 0.5]], "relaxed_in": "r²SCAN", "before_relaxation": {"source": "a calculated one from the Open Quantum Materials Database", "space_group": "P-3m1", "cell": {"a": 4.304, "c": 8.541}, "sites": [["Hf", "2d", "1/3", "2/3", 0.248], ["Pd", "2d", "1/3", "2/3", 0.586], ["Pd", "2d", "1/3", "2/3", 0.9116], ["Zn", "1a", 0, 0, 0], ["Al", "1b", 0, 0, 0.5]]}}, "values": {"formation_energy_eV_per_atom": -0.747, "energy_above_hull_meV_per_atom": 33, "cohesive_energy_eV_per_atom": 5.02, "band_gap_eV": 0.0, "states_at_fermi_level_per_eV_per_atom": 0.58, "unenhanced_sommerfeld_coefficient_mJ_per_K2_per_mol_of_atoms": 1.37, "density_g_per_cm3": 10.83, "volume_Å3_per_atom": 16.77, "magnetic_order": "none", "formation_energy_with_spin_orbit_eV_per_atom": -0.747, "band_gap_with_spin_orbit_eV": 0.0, "states_at_fermi_level_with_spin_orbit_per_eV_per_atom": 0.58, "dimensions_of_bonding": 3, "is_polar": false, "nearest_neighbours_Å": {"Pd–Al": 2.57, "Pd–Zn": 2.57, "Hf–Pd": 2.81}, "neighbours": {"Hf": "8 Pd at 2.81 to 2.89 Å, 3 Zn at 3.25 Å and 3 Al at 3.27 Å", "Pd1": "3 Al at 2.57 Å, 4 Pd (1 at 2.78 and 3 at 2.87 Å) and 4 Hf (3 at 2.84 and 1 at 2.89 Å)", "Pd2": "3 Zn at 2.57 Å, 4 Pd (1 at 2.78 and 3 at 2.89 Å) and 4 Hf (3 at 2.81 and 1 at 2.87 Å)", "Zn": "6 Pd at 2.57 Å and 6 Hf at 3.25 Å", "Al": "6 Pd at 2.57 Å and 6 Hf at 3.27 Å"}, "lowest_mixture_of_other_formulas": [{"formula": "Hf2Pd3Zn", "space_group": "P4mm", "share_of_atoms": 0.75, "formation_energy_eV_per_atom": -0.731, "structure_is_from": "OQMD"}, {"formula": "PdAl", "space_group": "P2_13", "share_of_atoms": 0.25, "formation_energy_eV_per_atom": -0.926, "structure_is_from": "the Materials Project"}], "energy_above_that_mixture_meV_per_atom": 33}, "notes_on_the_results": {"notes": ["The formation energy is relative to hcp Hf, fcc Pd (ferromagnetic in r²SCAN, unlike the real metal; the moments lower that metal by about 10 meV per Pd atom), hcp Zn and fcc Al.", "No lower state came from starting with parallel or opposed spins."]}, "run_times": {"relaxation_and_ground_state": ["The learned potential PET-MAD, first guess at the structure, which DFT may not use (8 atoms): 13 s on 4 vCPUs (AMD EPYC).", "r²SCAN single point, 9 runs: from 9 s (8 atoms, 256 k-points, light settings) to 34 s (16 atoms, 128 k-points, spin-polarised, light settings) on 4 vCPUs (AMD EPYC), summing to 2.8 min.", "r²SCAN single point, 2 runs (16 atoms, 128 k-points, spin-polarised, light settings): 15 to 16 s each on 16 vCPUs (AMD EPYC).", "r²SCAN relaxation, 2 runs (8 atoms): 7 s (882 k-points, 4 steps) and 8 s (375 k-points, 5 steps) on 16 vCPUs (AMD EPYC).", "r²SCAN single point with band energies (8 atoms, 405 k-points, bands at 212 k-points): 10 s on 16 vCPUs (AMD EPYC).", "r²SCAN single point with density of states (8 atoms, 196 k-points, 1,568-point k-mesh for the density of states): 21 s on 4 vCPUs (AMD EPYC).", "r²SCAN+SOC single point with density of states (8 atoms, 196 k-points, 1,568-point k-mesh for the density of states): 22 s on 16 vCPUs (AMD EPYC).", "Together these used 34 vCPU-minutes."]}}